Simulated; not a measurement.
{"formula": "EuAgMo2O8", "space_group": "I-4", "property": "refractive index and optical absorption", "method": {"name": "r²SCAN by independent particles, moved to HSE06's gap, without excitons, local fields, phonons or spin–orbit coupling", "program": "dft", "known_error": "Our tests don't cover a spectrum that fails its checks."}, "notes": ["Optical spectrum by independent particles, in the DFT code with r²SCAN, without excitons, local fields, phonons or spin–orbit coupling. Every transition is moved up by 1.83 eV, which makes the least direct gap 1.96 eV, as in HSE06. That is also its band gap.", "Coordinates of k are in the reciprocal axes of the conventional cell.", "The remaining notes are on the crystal's structure and ground state.", "r²SCAN puts Eu's filled 4f levels too high, which narrows the gap of a compound of divalent Eu or closes it, and its volume can be 5% too small. It also binds trivalent Eu too weakly, by about 0.6 eV for each Eu atom beyond its usual error, in our test against measurement.", "Beside the open 4f shell of trivalent Ce, Eu or Yb, the gap in r²SCAN usually opens at the 4f levels, and was 4 to 8 times too narrow in our tests on five oxides.", "r²SCAN can choose the wrong magnetic order, or give one to a crystal that really has none."], "caution": "Some of these results are doubtful; see the notes after them.", "values": {"refractive_index_at_589_nm": null, "onset_of_direct_absorption_at_1_per_μm_eV": null}, "structure": {"cell": {"a": 5.272, "c": 11.392}, "sites": [["Ag", "2a", 0, 0, 0], ["Eu", "2c", 0, 0.5, 0.25], ["Mo", "2b", 0, 0, 0.5], ["Mo", "2d", 0, 0.5, 0.75], ["O", "8g", 0.1449, 0.238, 0.4118], ["O", "8g", 0.1573, 0.7394, 0.8326]], "relaxed_in": "r²SCAN", "starting_structure": "a guess, made by putting other elements into another crystal's structure, and relaxing or resizing it with learned potentials"}, "ground_state": {"method": "r²SCAN", "program": "dft", "energy_above_hull_meV_per_atom": 0, "magnetic_order": "ferromagnetic"}, "notes_on_the_results": {"notes": ["The unshifted direct gap is under 0.15 eV. The dipoles grow as one over that gap, and a shift doesn't shrink them, so the absorption near the edge can be far too high. So none of the figures in these notes is given as a value.", "The transition across r²SCAN's least direct gap, at the zone-boundary point k = (0, 0, 1), is weak: its Kane energy 2|p|²/m is 0.03 eV, as a mean over polarisations (0.05 across c and 0.00 along c). That is summed over the 3 transitions within about 0.03 eV of the lowest. No transition at that point up to 3.0 eV higher has a mean Kane energy of 1 eV. But absorption is strong just above that gap, from transitions at other k-points, so this one doesn't describe the edge, which is given no Kane energy.", "Averaged over polarisations, absorption reaches 1 per μm (10⁴ cm⁻¹) at 1.96 eV, which is at the band gap of 1.96 eV, and 10 per μm at 1.96 eV. At 589 nm (2.10 eV) it is 57 per μm.", "Up to 9 eV, the mean ε₂, smoothed by 0.1 eV, has peaks of 10 at 2.1 eV, 0.66 at 3.3 eV, 4.1 at 5.7 eV and 5.5 at 6.8 eV.", "With the ions held, the mean permittivity is 5.78 in the static limit, for a long-wave index of 2.40 and a birefringence of 0.112. At 589 nm the mean refractive index is 2.34 (2.57 across c and 1.95 along c), with a birefringence of 0.629. That photon's energy lies above the direct gap, so the index there is the real part of a complex one, and can change fast with the wavelength. The mean index doesn't rise from 656 nm to 486, where it is 3.47 and 2.01, so it has no Abbe number.", "Sunlight (AM1.5G) offers 15.5 mA/cm² above the band gap of 1.96 eV, of which a film 500 nm thick on a mirror, with no reflection at its front, absorbs 14.7. With only the radiative loss of a perfect absorber with that gap, the film's efficiency would be 22.4%.", "The shift exceeds the gap that it corrects, so the strength of the absorption near the edge is uncertain. In a magnet one shift for all transitions is crude, and those within an ion's own shell, which colour many such crystals, are missing. r²SCAN misplaces the f levels of Eu, so the transitions from or to them are unreliable.", "The remaining notes are on the crystal's structure and ground state.", "Its Eu has a moment of about 6 μB, which marks it as trivalent, or nearly so. The real trivalent ion has no moment in its ground state, since its orbital moment, which is left out here, cancels its spin. r²SCAN also puts its one empty majority-spin 4f level at or just above the Fermi level, which closes any real gap or makes it far too narrow."]}, "run_times": {"this_property": ["HSE06 single point with band energies (12 atoms, 4×4×4 k-mesh, bands at 2 k-points, spin-polarised): 62 s on 16 vCPUs (Intel Xeon).", "r²SCAN single point with independent-particle optics (12 atoms, 8×8×8 k-mesh, 117 bands, k·p interpolation between the k-points, spin-polarised): 31 s on 16 vCPUs (AMD EPYC).", "r²SCAN single point with independent-particle optics (12 atoms, 8×8×8 k-mesh, 1 k-point for the optics, 37 empty bands, spin-polarised): 76 s on 16 vCPUs (Intel Xeon).", "Together these used 45 vCPU-minutes."]}}